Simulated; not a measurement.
{"formula": "Mg2Ag6Zn", "space_group": "P4_2/mnm", "property": "relaxed structure and formation energy", "method": {"name": "r²SCAN", "program": "dft", "known_error": "On alloys and other crystals with few anions or none in our tests, it missed measured formation enthalpies by 0.05 eV per atom and volumes by 1.5% on average. Its competing phases and elements may have used any of our builds. Put on one zero, their energies agreed within 0.13 meV per atom in nine of ten, but about one magnetic run in fifty ended in another state."}, "notes": ["A learned potential took the relaxation's first steps, and DFT finished it. No distortion of lower symmetry was looked for, except any that an order of spins or orbitals brings, so the crystal may be unstable against one.", "The hull is built from a list of measured and predicted phases of these elements, in the same method. Most of those were relaxed by a learned potential and then loosely by DFT, which in a few left the potential's cell as it was.", "In our tests the cohesive energies of 22 transition metals missed by 0.4 eV per atom on average, and a compound carries its elements' errors in proportion.", "The states at the Fermi level are averaged over about 0.1 eV.", "A label such as Ag1 counts that element's sites, in the structure's order.", "The formation energy is relative to hcp Mg, fcc Ag and hcp Zn.", "Our list of phases has no other structure of this formula, so none was compared."], "values": {"formation_energy_eV_per_atom": -0.118, "energy_above_hull_meV_per_atom": 5, "cohesive_energy_eV_per_atom": 2.57, "band_gap_eV": 0.0, "states_at_fermi_level_per_eV_per_atom": 0.23, "unenhanced_sommerfeld_coefficient_mJ_per_K2_per_mol_of_atoms": 0.55, "density_g_per_cm3": 8.24, "volume_Å3_per_atom": 17.04, "magnetic_order": "none", "dimensions_of_bonding": 3, "is_polar": false, "nearest_neighbours_Å": {"Ag–Zn": 2.73, "Mg–Ag": 2.84}, "neighbours": {"Mg": "10 Ag (6 at 2.84, 2 at 2.85 and 2 at 2.93 Å) and 2 Zn at 3.03 Å [cuboctahedron]", "Ag1": "2 Zn at 2.73 Å, 4 Mg (2 at 2.85 and 2 at 2.93 Å) and 6 Ag (4 at 2.94 and 2 at 2.95 Å) [cuboctahedron]", "Ag2": "3 Mg at 2.84 Å, 1 Zn at 2.85 Å and 8 Ag at 2.92 to 2.95 Å [cuboctahedron]", "Zn": "8 Ag (4 at 2.73 and 4 at 2.85 Å) and 4 Mg at 3.03 Å [cuboctahedron]"}, "lowest_mixture_of_other_formulas": [{"formula": "MgAg3", "space_group": "Cmcm", "share_of_atoms": 0.788, "formation_energy_eV_per_atom": -0.13, "structure_is_by_analogy": true}, {"formula": "Ag6Zn7", "space_group": "R-3m", "share_of_atoms": 0.136, "formation_energy_eV_per_atom": -0.052, "structure_is_from": "Alexandria"}, {"formula": "Mg2AgZn3", "space_group": "R-3m", "share_of_atoms": 0.075, "formation_energy_eV_per_atom": -0.176, "structure_is_from": "Alexandria"}], "energy_above_that_mixture_meV_per_atom": 5}, "structure": {"cell": {"a": 8.62, "c": 4.127}, "sites": [["Mg", "4f", 0.3179, 0.3179, 0], ["Ag", "4g", 0.3528, 0.6472, 0], ["Ag", "8i", 0.0115, 0.6695, 0], ["Zn", "2a", 0, 0, 0]], "relaxed_in": "r²SCAN", "before_relaxation": {"source": "a calculated one from the Alexandria database", "space_group": "P4_2/mnm", "cell": {"a": 8.664, "c": 4.21}, "sites": [["Mg", "4f", 0.3157, 0.3157, 0], ["Ag", "4g", 0.3539, 0.6461, 0], ["Ag", "8i", 0.0129, 0.6698, 0], ["Zn", "2a", 0, 0, 0]]}}, "notes_on_the_results": {"notes": ["The relaxed crystal is itself among the listed phases, one from Alexandria.", "No lower state came from starting with parallel spins."]}, "run_times": {"relaxation_and_ground_state": ["The learned potential PET-MAD, first guess at the structure, which DFT may not use (18 atoms): 11 s on 4 vCPUs (Intel Xeon).", "r²SCAN single point, 4 runs (18 atoms): from 30 s (32 k-points, spin-polarised) to 55 s (108 k-points, spin-polarised, light settings) on 4 vCPUs (Intel Xeon), summing to 2.8 min.", "r²SCAN single point (18 atoms, 300 k-points): 9 s on 16 vCPUs (AMD EPYC).", "r²SCAN relaxation (18 atoms, 126 k-points, 6 steps): 16 s on 16 vCPUs (Intel Xeon).", "r²SCAN single point with band energies (18 atoms, 160 k-points, bands at 103 k-points): 12 s on 16 vCPUs (AMD EPYC).", "Together these used 22 vCPU-minutes."]}}